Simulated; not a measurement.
{"material": "Ca₅Sb₃ on 6H-SiC(0001)", "family": "contacts to silicon carbide", "design": {"semiconductor": "6H-SiC", "face": "(0001)", "contact": "Ca5Sb3"}, "name": "Ca₅Sb₃ on 6H-SiC(0001)", "semiconductor": "6H-SiC", "semiconductor_face": "(0001)", "contact": "Ca5Sb3", "contact_structure": "relaxed from COD 4002403", "contact_space_group": "P6_3/mcm", "spin": "none, so any magnetic order is left out", "terminating_element": null, "segregated_element": null, "method": "Periodic cells of alternating semiconductor and contact, each with two interfaces and its own orientation of the contact, which takes the strain. The learned potential PET-MAD chose each cell's endings and arrangement. Our DFT code then relaxed all but the semiconductor's middle in r²SCAN (PAW, 480 eV). A barrier joins r²SCAN's Fermi level to the bulk's HSE06 band edges through the electrostatic potential in that middle, with spin–orbit coupling in the valence edge. It is the named face's, and the interface energy is the mean of that face's and the opposite one's. The interface energy is against the bulk semiconductor and the strained contact, whose strain energy is the learned potential's, at the chemical potentials given, which are in the middle of any range that is left free, and against the pure element for any added atoms. That with no reservoir has each cell at the potentials that favour it least, of those that the two crystals allow. A relaxation has settled once its forces are under 0.12 eV/Å and the next step promises under 0.03 eV, or once they are under 0.35 eV/Å and two steps have gained under 0.03 eV.", "check_against_measurements": {"summary": "This method failed its comparison with measurements on such contacts. Against 8 published barriers of cleanly laid or reacted contacts on bare 6H-SiC, it was 0.39 eV off (root mean square), and 0.18 eV too high on average. Seven more, on oxygen-covered 3C-SiC, were 0.71 eV too low. Over all 15, the difference between two contacts was 0.51 eV off, which is worse than the 0.41 eV of predicting none, and had the right sign in only 12 of 23 pairs that differ by 0.2 eV or more. Most compounds, and interface energies, are unchecked. The calculated gaps are 0.11 to 0.14 eV under the measured ones in Hara's thesis (Kyoto University). So these values are this method's, and aren't known to be a real contact's.", "properties": {}}, "notes": ["with one cell, the barrier is that of the arrangement found, and another search could give a different one", "on this polar face the barrier is rough, as the potential's slope in the semiconductor's middle is followed in a straight line to the face", "every interface is clean and at 0 K; the search lets the outer 3 to 4 Å of each crystal mix, which for a reactive metal can take up most or all of the contact, as that may be only 11 Å thick", "the search is short and can miss the lowest arrangement, and the barriers have no image lowering or band bending", "the k-mesh is shifted to leave out the zone's centre, so states at a band's very edge aren't sampled; a negative barrier means that the Fermi level lies in the band, and its size is rough", "VASP supplied the band edges' small steps from the k-mesh to the true extrema, and the spin–orbit shift", "the search could add or remove outer atoms, so the element that meets the contact needn't be the one that usually ends this face"], "electron_barrier_eV": 0.81, "hole_barrier_eV": 2.1, "hse06_band_gap_eV": 2.91, "interface_energy_J_per_m2": 1.88, "interface_energy_with_no_reservoir_J_per_m2": 1.92, "values_are": "means over the cells", "cells_without_a_result": 0, "barrier_standard_error_eV": 0.27, "barrier_standard_error_is": "from the 0.27 eV by which such a contact's cells usually scatter", "chemical_potentials_against_the_elements_eV": {"Si": -0.36, "C": -0.36, "Ca": -0.94, "Sb": -1.56}, "cells": [{"contact_face": "(0001)", "contact_strains_percent": [1.9, 1.9], "area_angstrom2": 73.8, "formula": "C81Ca20Sb12Si82", "electron_barrier_eV": 0.81, "hole_barrier_eV": 2.1, "interface_energy_J_per_m2": 1.88, "rough_electron_barrier_at_the_opposite_face_eV": 2.06, "k_mesh": [4, 4, 1], "largest_force_eV_per_angstrom": 0.138, "relaxation_settled": true, "thickest_mixed_layer_angstrom": 0.0, "contact_atoms": 32, "contact_atoms_over_3.6_angstrom_from_the_semiconductors": 20, "structure_from_the_learned_potential": {"lattice_angstrom": [[9.23, 0.0, 0.0], [-4.615, 7.993, 0.0], [-0.178, 1.902, 37.443]], "species": ["Sb", "Sb", "Sb", "Ca", "Ca", "Ca", "Ca", "Ca", "Si", "C", "C", "C", "C", "C", "C", "C", "C", "C", "Si", "Si", "Si", "Si", "Si", "Si", "Si", "Si", "Si", "C", "C", "C", "C", "C", "C", "C", "C", "C", "Si", "Si", "Si", "Si", "Si", "Si", "Si", "Si", "Si", "C", "C", "C", "C", "C", "C", "C", "C", "C", "Si", "Si", "Si", "Si", "Si", "Si", "Si", "Si", "Si", "C", "C", "C", "C", "C", "C", "C", "C", "C", "Si", "Si", "Si", "Si", "Si", "Si", "Si", "Si", "Si", "C", "C", "C", "C", "C", "C", "C", "C", "C", "Si", "Si", "Si", "Si", "Si", "Si", "Si", "Si", "Si", "C", "C", "C", "C", "C", "C", "C", "C", "C", "Si", "Si", "Si", "Si", "Si", "Si", "Si", "Si", "Si", "C", "C", "C", "C", "C", "C", "C", "C", "C", "Si", "Si", "Si", "Si", "Si", "Si", "Si", "Si", "Si", "C", "C", "C", "C", "C", "C", "C", "C", "C", "Si", "Si", "Si", "Si", "Si", "Si", "Si", "Si", "Si", "C", "C", "C", "C", "C", "C", "C", "C", "C", "Si", "Si", "Si", "Si", "Si", "Si", "Si", "Si", "Si", "Sb", "Sb", "Sb", "Ca", "Ca", "Ca", "Ca", "Ca", "Ca", "Sb", "Sb", "Sb", "Ca", "Ca", "Ca", "Ca", "Sb", "Sb", "Ca", "Sb", "Ca", "Ca", "Ca", "Ca"], "cartesian_positions_angstrom": [[4.553, 2.297, -14.135], [0.506, 5.306, -14.142], [-0.118, 0.275, -13.924], [-1.807, 3.502, -12.548], [3.652, 5.11, -12.534], [-1.573, 7.587, -12.444], [1.502, 2.778, -12.217], [1.538, 7.98, -12.204], [4.584, 7.993, -11.362], [3.059, 3.583, -10.468], [1.447, 0.832, -10.448], [4.612, 0.828, -10.449], [6.17, 3.568, -10.414], [-0.02, 3.546, -10.412], [4.604, 6.326, -10.395], [7.772, 0.83, -10.382], [-1.541, 6.213, -10.378], [1.565, 6.238, -10.373], [3.131, 1.789, -9.88], [6.116, 1.804, -9.858], [4.628, 4.408, -9.848], [1.525, 4.477, -9.817], [-1.539, 4.458, -9.792], [-0.0, 7.073, -9.782], [-3.004, 7.045, -9.69], [-0.024, 1.871, -9.681], [3.006, 7.052, -9.641], [3.062, 1.77, -7.936], [6.163, 1.763, -7.918], [4.61, 4.461, -7.913], [1.535, 4.439, -7.879], [-1.54, 4.438, -7.861], [0.001, 7.1, -7.858], [0.002, 1.777, -7.827], [-3.077, 7.108, -7.829], [3.076, 7.105, -7.796], [4.613, 2.664, -7.297], [1.55, 2.675, -7.25], [3.09, 0.005, -7.247], [-0.002, 5.324, -7.241], [7.677, 2.672, -7.24], [6.155, 5.316, -7.239], [3.068, 5.311, -7.234], [6.136, 0.003, -7.232], [0.003, 0.001, -7.208], [0.001, 0.0, -5.325], [7.686, 2.662, -5.342], [6.148, 5.327, -5.342], [-1.538, 7.999, -5.347], [1.542, 2.664, -5.348], [-0.001, 5.327, -5.339], [1.534, 7.998, -5.337], [4.612, 2.663, -5.378], [3.077, 5.323, -5.338], [3.073, 7.104, -4.721], [6.148, 1.778, -4.726], [4.614, 4.436, -4.727], [-3.073, 7.105, -4.721], [0.0, 1.779, -4.722], [-1.54, 4.44, -4.724], [-0.002, 7.104, -4.724], [3.079, 1.778, -4.728], [1.537, 4.439, -4.722], [3.077, 7.105, -2.831], [6.153, 1.776, -2.831], [4.615, 4.441, -2.831], [-3.077, 7.105, -2.831], [0.0, 1.776, -2.831], [-1.538, 4.441, -2.831], [0.0, 7.105, -2.831], [3.077, 1.776, -2.831], [1.538, 4.441, -2.831], [1.538, 6.217, -2.204], [4.615, 0.888, -2.204], [3.077, 3.553, -2.204], [4.615, 6.217, -2.204], [7.692, 0.888, -2.204], [6.153, 3.553, -2.204], [-1.538, 6.217, -2.204], [1.538, 0.888, -2.204], [0.0, 3.553, -2.204], [1.538, 6.217, -0.317], [4.615, 0.888, -0.317], [3.077, 3.553, -0.317], [4.615, 6.217, -0.317], [7.692, 0.888, -0.317], [6.153, 3.553, -0.317], [-1.538, 6.217, -0.317], [1.538, 0.888, -0.317], [0.0, 3.553, -0.317], [0.0, 0.0, 0.314], [7.692, 2.664, 0.314], [6.153, 5.329, 0.314], [-1.538, 7.993, 0.314], [1.538, 2.664, 0.314], [0.0, 5.329, 0.314], [1.538, 7.993, 0.314], [4.615, 2.664, 0.314], [3.077, 5.329, 0.314], [0.0, 0.0, 2.206], [7.692, 2.664, 2.206], [6.153, 5.329, 2.206], [-1.538, 7.993, 2.206], [1.538, 2.664, 2.206], [0.0, 5.329, 2.206], [1.538, 7.993, 2.206], [4.615, 2.664, 2.206], [3.077, 5.329, 2.206], [1.538, 6.217, 2.831], [4.615, 0.888, 2.831], [3.077, 3.553, 2.831], [4.615, 6.217, 2.831], [7.692, 0.888, 2.831], [6.153, 3.553, 2.831], [-1.538, 6.217, 2.831], [1.538, 0.888, 2.831], [0.0, 3.553, 2.831], [1.537, 6.219, 4.726], [4.615, 0.889, 4.728], [3.078, 3.555, 4.726], [4.618, 6.22, 4.723], [7.692, 0.889, 4.728], [6.153, 3.555, 4.727], [-1.542, 6.219, 4.724], [1.538, 0.887, 4.723], [0.0, 3.551, 4.726], [3.08, 7.103, 5.341], [6.153, 1.778, 5.337], [4.616, 4.448, 5.346], [-3.077, 7.107, 5.354], [0.004, 1.774, 5.346], [-1.537, 4.446, 5.342], [-0.006, 7.103, 5.345], [3.072, 1.776, 5.341], [1.538, 4.442, 5.348], [-1.537, 4.452, 7.238], [3.084, 7.102, 7.237], [3.068, 1.774, 7.236], [-0.013, 7.103, 7.244], [4.618, 4.454, 7.245], [0.008, 1.769, 7.245], [-3.076, 7.106, 7.252], [6.153, 1.776, 7.255], [1.539, 4.441, 7.243], [4.586, 2.682, 7.825], [1.538, 7.961, 7.825], [-1.511, 2.683, 7.825], [0.005, 5.327, 7.877], [3.071, 5.329, 7.876], [1.538, 2.67, 7.876], [-1.549, 7.996, 7.892], [-4.61, 7.985, 7.892], [-3.071, 5.34, 7.894], [4.59, 2.681, 9.746], [-1.519, 2.678, 9.745], [1.537, 7.97, 9.746], [3.066, 5.332, 9.775], [0.002, 5.322, 9.778], [1.542, 2.672, 9.775], [3.061, 0.011, 9.794], [4.611, 7.979, 9.794], [-3.062, 5.337, 9.797], [6.15, 1.779, 9.946], [1.538, 4.442, 10.438], [0.006, 1.771, 10.423], [-0.012, 7.104, 10.424], [4.615, 4.454, 10.426], [-1.533, 4.444, 10.425], [3.076, 7.1, 10.424], [3.068, 1.781, 10.424], [-3.078, 7.11, 10.529], [3.342, 2.18, 13.018], [2.602, 7.128, 13.019], [-1.32, 4.009, 13.02], [0.392, 1.091, 13.232], [5.018, 5.112, 13.241], [-0.79, 7.104, 13.241], [1.535, 4.442, 14.188], [6.156, 1.776, 14.413], [2.826, 1.347, 16.39], [0.378, 7.102, 16.365], [-0.19, 2.104, 16.379], [4.444, 4.107, 16.366], [3.577, 7.091, 16.397], [-1.777, 4.876, 16.472], [1.576, 4.478, 18.063], [6.1, 1.769, 18.104], [-1.323, 4.079, 19.828], [2.705, 7.123, 19.703], [0.246, 1.34, 19.69], [3.242, 2.11, 19.702], [-0.514, 7.109, 20.112], [4.872, 4.9, 20.131], [1.597, 4.527, 21.762], [6.031, 1.807, 21.779]]}, "structure_relaxed_in_r2scan": {"lattice_angstrom": [[9.23, 0.0, 0.0], [-4.615, 7.993, 0.0], [-0.185, 1.87, 37.479]], "species": ["Sb", "Sb", "Sb", "Ca", "Ca", "Ca", "Ca", "Ca", "Si", "C", "C", "C", "C", "C", "C", "C", "C", "C", "Si", "Si", "Si", "Si", "Si", "Si", "Si", "Si", "Si", "C", "C", "C", "C", "C", "C", "C", "C", "C", "Si", "Si", "Si", "Si", "Si", "Si", "Si", "Si", "Si", "C", "C", "C", "C", "C", "C", "C", "C", "C", "Si", "Si", "Si", "Si", "Si", "Si", "Si", "Si", "Si", "C", "C", "C", "C", "C", "C", "C", "C", "C", "Si", "Si", "Si", "Si", "Si", "Si", "Si", "Si", "Si", "C", "C", "C", "C", "C", "C", "C", "C", "C", "Si", "Si", "Si", "Si", "Si", "Si", "Si", "Si", "Si", "C", "C", "C", "C", "C", "C", "C", "C", "C", "Si", "Si", "Si", "Si", "Si", "Si", "Si", "Si", "Si", "C", "C", "C", "C", "C", "C", "C", "C", "C", "Si", "Si", "Si", "Si", "Si", "Si", "Si", "Si", "Si", "C", "C", "C", "C", "C", "C", "C", "C", "C", "Si", "Si", "Si", "Si", "Si", "Si", "Si", "Si", "Si", "C", "C", "C", "C", "C", "C", "C", "C", "C", "Si", "Si", "Si", "Si", "Si", "Si", "Si", "Si", "Si", "Sb", "Sb", "Sb", "Ca", "Ca", "Ca", "Ca", "Ca", "Ca", "Sb", "Sb", "Sb", "Ca", "Ca", "Ca", "Ca", "Sb", "Sb", "Ca", "Sb", "Ca", "Ca", "Ca", "Ca"], "cartesian_positions_angstrom": [[4.587, 2.35, -14.133], [0.524, 5.349, -14.128], [-0.078, 0.279, -13.957], [-1.799, 3.589, -12.51], [3.663, 5.107, -12.496], [-1.561, 7.639, -12.404], [1.489, 2.763, -12.166], [1.581, 8.004, -12.169], [4.599, 7.998, -11.351], [3.064, 3.585, -10.468], [1.457, 0.834, -10.447], [4.615, 0.832, -10.462], [6.169, 3.574, -10.412], [-0.024, 3.548, -10.408], [4.608, 6.331, -10.394], [7.776, 0.826, -10.384], [-1.54, 6.209, -10.387], [1.571, 6.235, -10.382], [3.144, 1.796, -9.87], [6.114, 1.814, -9.852], [4.636, 4.409, -9.835], [1.526, 4.479, -9.805], [-1.54, 4.461, -9.766], [0.004, 7.071, -9.778], [-3.0, 7.042, -9.683], [-0.026, 1.869, -9.674], [3.01, 7.052, -9.636], [3.064, 1.77, -7.937], [6.165, 1.764, -7.919], [4.611, 4.462, -7.912], [1.535, 4.441, -7.877], [-1.539, 4.441, -7.854], [0.003, 7.099, -7.86], [0.002, 1.775, -7.826], [-3.076, 7.108, -7.829], [3.078, 7.105, -7.796], [4.614, 2.666, -7.298], [1.55, 2.675, -7.252], [3.091, 0.006, -7.249], [0.0, 5.325, -7.241], [7.679, 2.672, -7.24], [6.154, 5.319, -7.237], [3.071, 5.313, -7.235], [6.139, 0.005, -7.234], [0.004, -0.0, -7.21], [0.002, -0.0, -5.325], [7.689, 2.664, -5.341], [6.149, 5.329, -5.339], [-1.535, 7.999, -5.346], [1.541, 2.665, -5.347], [0.001, 5.327, -5.339], [1.533, 7.998, -5.337], [4.614, 2.663, -5.374], [3.078, 5.325, -5.337], [3.073, 7.105, -4.723], [6.151, 1.778, -4.728], [4.614, 4.437, -4.728], [-3.072, 7.107, -4.722], [0.001, 1.777, -4.724], [-1.539, 4.442, -4.724], [-0.001, 7.104, -4.724], [3.077, 1.778, -4.73], [1.538, 4.44, -4.723], [3.077, 7.105, -2.831], [6.153, 1.776, -2.831], [4.615, 4.441, -2.831], [-3.077, 7.105, -2.831], [0.0, 1.776, -2.831], [-1.538, 4.441, -2.831], [0.0, 7.105, -2.831], [3.077, 1.776, -2.831], [1.538, 4.441, -2.831], [1.538, 6.217, -2.204], [4.615, 0.888, -2.204], [3.077, 3.553, -2.204], [4.615, 6.217, -2.204], [7.692, 0.888, -2.204], [6.153, 3.553, -2.204], [-1.538, 6.217, -2.204], [1.538, 0.888, -2.204], [0.0, 3.553, -2.204], [1.538, 6.217, -0.317], [4.615, 0.888, -0.317], [3.077, 3.553, -0.317], [4.615, 6.217, -0.317], [7.692, 0.888, -0.317], [6.153, 3.553, -0.317], [-1.538, 6.217, -0.317], [1.538, 0.888, -0.317], [0.0, 3.553, -0.317], [0.0, 0.0, 0.314], [7.692, 2.664, 0.314], [6.153, 5.329, 0.314], [-1.538, 7.993, 0.314], [1.538, 2.664, 0.314], [0.0, 5.329, 0.314], [1.538, 7.993, 0.314], [4.615, 2.664, 0.314], [3.077, 5.329, 0.314], [0.0, 0.0, 2.206], [7.692, 2.664, 2.206], [6.153, 5.329, 2.206], [-1.538, 7.993, 2.206], [1.538, 2.664, 2.206], [0.0, 5.329, 2.206], [1.538, 7.993, 2.206], [4.615, 2.664, 2.206], [3.077, 5.329, 2.206], [1.538, 6.217, 2.831], [4.615, 0.888, 2.831], [3.077, 3.553, 2.831], [4.615, 6.217, 2.831], [7.692, 0.888, 2.831], [6.153, 3.553, 2.831], [-1.538, 6.217, 2.831], [1.538, 0.888, 2.831], [0.0, 3.553, 2.831], [1.536, 6.219, 4.726], [4.618, 0.889, 4.725], [3.076, 3.554, 4.727], [4.613, 6.217, 4.726], [7.689, 0.889, 4.726], [6.153, 3.552, 4.725], [-1.538, 6.213, 4.726], [1.54, 0.892, 4.725], [0.002, 3.55, 4.727], [3.076, 7.106, 5.345], [6.153, 1.778, 5.346], [4.617, 4.444, 5.348], [-3.077, 7.107, 5.349], [-0.0, 1.772, 5.348], [-1.538, 4.438, 5.345], [-0.005, 7.106, 5.347], [3.079, 1.777, 5.345], [1.538, 4.442, 5.343], [-1.537, 4.442, 7.236], [3.076, 7.108, 7.236], [3.078, 1.779, 7.236], [-0.019, 7.109, 7.247], [4.623, 4.454, 7.248], [0.002, 1.762, 7.248], [-3.076, 7.103, 7.235], [6.153, 1.775, 7.25], [1.538, 4.44, 7.25], [4.6, 2.681, 7.845], [1.531, 7.971, 7.845], [-1.518, 2.672, 7.846], [-0.018, 5.339, 7.858], [3.092, 5.344, 7.858], [1.539, 2.643, 7.857], [-1.562, 8.001, 7.904], [-4.607, 7.972, 7.903], [-3.063, 5.344, 7.904], [4.607, 2.682, 9.767], [-1.522, 2.661, 9.767], [1.526, 7.98, 9.766], [3.085, 5.341, 9.785], [-0.016, 5.334, 9.784], [1.541, 2.653, 9.782], [3.047, 0.024, 9.79], [4.61, 7.96, 9.788], [-3.045, 5.342, 9.79], [6.152, 1.776, 10.001], [1.536, 4.443, 10.047], [0.0, 1.733, 10.511], [-0.039, 7.129, 10.508], [4.652, 4.462, 10.51], [-1.546, 4.432, 10.424], [3.073, 7.118, 10.423], [3.086, 1.777, 10.423], [-3.078, 7.106, 10.59], [3.316, 2.238, 13.045], [2.563, 7.109, 13.046], [-1.275, 4.01, 13.048], [0.37, 1.111, 13.248], [5.02, 5.127, 13.239], [-0.788, 7.129, 13.241], [1.531, 4.46, 14.437], [6.144, 1.793, 14.416], [2.849, 1.409, 16.492], [0.323, 7.117, 16.4], [-0.176, 2.077, 16.442], [4.452, 4.164, 16.4], [3.51, 7.117, 16.492], [-1.761, 4.835, 16.551], [1.557, 4.49, 18.197], [6.103, 1.787, 18.191], [-1.348, 4.132, 19.83], [2.712, 7.144, 19.744], [0.224, 1.388, 19.961], [3.229, 2.117, 19.75], [-0.511, 7.139, 20.267], [4.857, 4.912, 20.252], [1.586, 4.556, 21.9], [6.05, 1.839, 21.896]]}}], "run_times": ["structure search with the learned potential PET-MAD (195 atoms): 985 s on 16 vCPUs (AMD EPYC).", "r²SCAN relaxation in our DFT code (195 atoms): 520 s on 16 vCPUs (Intel Xeon).", "r²SCAN single point in our DFT code (195 atoms): 1,398 s on 16 vCPUs (Intel Xeon)."]}